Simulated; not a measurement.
{"formula": "AgBiSeS", "space_group": "P6_3mc", "property": "band gap under pressure", "method": {"name": "r²SCAN+rVV10, from cells of slightly less and more volume with the shape and atoms relaxed, at 0 K", "program": "dft", "known_error": "In our tests of r²SCAN on nine mostly stiff crystals without moments, the gap's dE/d ln V was on average 1.0 eV from the measured one and its dE/dP 7 meV per GPa, though a soft crystal's error per GPa can be many times that."}, "notes": ["The slopes leave out spin–orbit coupling, which can change them.", "The remaining notes are on the crystal's structure and ground state.", "r²SCAN+rVV10 puts Cu's and Ag's filled d levels too high, so such a compound's gap is typically 0.6 to 1.1 eV too narrow, and can close.", "With spin–orbit coupling a gap in r²SCAN+rVV10 is usually too narrow, so it needn't be nearer the real one than the gap without."], "caution": "Some of these results are doubtful; see the notes after them.", "values": {"gap_slope_with_pressure_meV_per_GPa": 6.7, "gap_slope_with_log_volume_eV": -0.42, "least_direct_gap_slope_with_log_volume_eV": -1.07, "hydrostatic_bulk_modulus_GPa": 62.6}, "structure": {"cell": {"a": 4.143, "c": 13.876}, "sites": [["Ag", "2a", 0, 0, 0], ["Bi", "2b", "1/3", "2/3", 0.2227], ["Se", "2b", "1/3", "2/3", 0.5909], ["S", "2a", 0, 0, 0.3233]], "relaxed_in": "r²SCAN+rVV10", "starting_structure": "a calculated one from the Alexandria database"}, "ground_state": {"method": "r²SCAN+rVV10", "program": "dft", "energy_above_hull_meV_per_atom": 24, "band_gap_eV": 1.02, "band_gap_with_spin_orbit_eV": 0.57, "magnetic_order": "none"}, "notes_on_the_results": {"notes": ["With 2% less and more volume (steps of 0.02 in ln V), and the shape and atoms relaxed, the pressure changes by +1.31 and −1.19 GPa, which is a bulk modulus of 62.6 GPa. Each 1% of volume changes a by 0.36% and c by 0.28%.", "The r²SCAN+rVV10 gap changes by +8 meV when squeezed and by −9 meV when stretched, so dE/d ln V is −0.42 eV and dE/dP is 6.7 meV per GPa.", "The least direct gap changes by +22 meV when squeezed and by −21 meV when stretched, so its dE/d ln V is −1.07 eV and its dE/dP is 17.1 meV per GPa.", "Its elastic constants didn't settle whether the structure is mechanically stable, and these results are for it with its symmetry kept.", "A slope of under 1 eV in the volume is within the method's error, so even its sign is unsure."]}, "run_times": {"this_property": ["r²SCAN+rVV10 relaxation in a fixed cell, 5 runs (8 atoms, 243 k-points): from 7 s (1 step) to 18 s (5 steps) on 16 vCPUs (AMD EPYC), summing to 64 s.", "r²SCAN+rVV10 single point with band energies, 3 runs (8 atoms, 72 k-points, bands at 42 k-points): 17 to 19 s each on 4 vCPUs (AMD EPYC), summing to 55 s.", "Together these used 21 vCPU-minutes."]}}